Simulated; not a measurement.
{"formula": "YAu3", "space_group": "Pmmn", "property": "relaxed structure and ground state", "method": {"name": "PBE", "program": "VASP 6.6.1", "in_general": "The crystal is relaxed with density functional theory in VASP, a plane-wave PAW code, using PBE, a GGA functional, with spin. DFT starts from a learned potential's guess (PET-MAD or PET-OMat) where that lies near the starting structure, and from the starting structure too where the guess goes far. A few collinear magnetic orders are tried wherever a moment survives, and the relaxation keeps the starting symmetry unless such an order lowers it. All this is at 0 K, for perfectly ordered crystals, without zero-point energy, spin–orbit coupling, a Hubbard U or long-range dispersion forces. VASP gives the energies, forces and stresses, and our own optimiser moves the atoms and the cell, with the stress corrected for the finite cutoff."}, "structure": {"origin_choice": 2, "cell": {"a": 5.053, "b": 6.215, "c": 5.151}, "sites": [["Y", "2a", 0.25, 0.25, 0.1565], ["Au", "2b", 0.25, 0.75, 0.168], ["Au", "4e", 0.25, 0.5073, 0.6619]], "relaxed_in": "PBE", "starting_structure": "a calculated one from the Materials Project", "before_relaxation": {"space_group": "Pmmn", "origin_choice": 2, "cell": {"a": 5, "b": 6.228, "c": 5.103}, "sites": [["Y", "2a", 0.25, 0.25, 0.1555], ["Au", "2b", 0.25, 0.75, 0.1691], ["Au", "4e", 0.25, 0.5077, 0.6614]]}}, "values": {"volume_Å3_per_atom": 20.22, "density_g_per_cm3": 13.96, "formation_energy_eV_per_atom": -0.732, "band_gap_eV": 0.0, "magnetic_order": "none"}, "notes_on_the_results": {"notes": ["Relaxed YAu₃: space group Pmmn, 8 atoms in the primitive cell, 20.22 Å³ per atom, 13.96 g/cm³", "Neighbours: Y has 12 Au at 3.01 to 3.11 Å [anticuboctahedron]. Au1 has 8 Au (2 at 2.96, 2 at 3.01 and 4 at 3.12 Å) and 4 Y (2 at 3.03 and 2 at 3.11 Å) [anticuboctahedron]. Au2 has 8 Au at 2.96 to 3.20 Å and 4 Y (1 at 3.01, 1 at 3.06 and 2 at 3.09 Å) [anticuboctahedron].", "Formation energy: −0.732 eV per atom, from hcp Y (space group P6_3/mmc) and fcc Au (space group Fm-3m).", "Magnetism: no moments. No lower state came from starting with parallel spins.", "Band gap (PBE): none, so it is a metal. The density of states at the Fermi level, averaged over about 0.1 eV, is 0.35 per eV per atom."]}, "run_times": {"this_calculation": ["VASP, PBE single point, 4 runs (8 atoms): from 38 s (36 k-points, spin-polarised, light settings) to 1.9 min (150 k-points, spin-polarised, light settings) on 16 vCPUs, summing to 5.2 min.", "The learned potential PET-OMat, finite-difference Hessian to precondition DFT's relaxation, 2 runs (8 atoms): 9 s each on 4 vCPUs (AMD EPYC).", "VASP, PBE relaxation, 2 runs (8 atoms): 2.2 min (120 k-points, 4 steps) and 4.0 min (300 k-points, 3 steps) on 16 vCPUs.", "VASP, PBE single point with band energies (8 atoms, 256 k-points, bands at 148 k-points): 8.0 min on 16 vCPUs (Intel Xeon).", "Together these used 5.2 vCPU-hours."]}}